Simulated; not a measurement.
{"formula": "C8H6O4S2W", "space_group": "P-1", "property": "relaxed structure and formation energy", "method": {"name": "r²SCAN+rVV10", "program": "dft", "known_error": "On molecular and organic crystals with hydrogen in our tests, none with a Hubbard U, it put 14 formation energies 0.1 eV per atom below their measured enthalpies, and made volumes 5% too small, on average. Its competing phases and elements may have used any of our builds. Put on one zero, their energies agreed within 0.13 meV per atom in nine of ten, but about one magnetic run in fifty ended in another state."}, "notes": ["DFT took every step of the relaxation. No distortion of lower symmetry was looked for, except any that an order of spins or orbitals brings, so the crystal may be unstable against one.", "The values with spin–orbit coupling rest on a further run, with no atom moved. All the others leave it out.", "The hull is built from a list of measured and predicted phases of these elements, in the same method. Most of those were relaxed by a learned potential and then loosely by DFT, which in a few left the potential's cell as it was.", "In our tests the cohesive energies of 22 transition metals missed by 0.4 eV per atom on average, and a compound carries its elements' errors in proportion.", "The formation energy leaves out zero-point energy, which matters with so much hydrogen.", "The cohesive energy is relative to free atoms, and not to free molecules.", "An organic compound can lie far above the hull and still keep, since its bonds change only over high barriers.", "The groups are judged by their atoms' distances, and leave out bonds to metals.", "A label such as H1 counts that element's sites, in the structure's order.", "The formation energy is relative to bcc W, H₂ molecules, graphite, O₂ molecules and orthorhombic S₈.", "Our list of phases has no other structure of this formula, so none was compared."], "caution": "Some of these results are doubtful; see the notes after them.", "values": {"formation_energy_eV_per_atom": -0.349, "energy_above_hull_meV_per_atom": 344, "cohesive_energy_eV_per_atom": 5.19, "band_gap_eV": 1.98, "gap_is_direct": true, "least_direct_gap_eV": 1.98, "density_g_per_cm3": 2.52, "volume_Å3_per_atom": 13.0, "magnetic_order": "none", "formation_energy_with_spin_orbit_eV_per_atom": -0.346, "band_gap_with_spin_orbit_eV": 1.97, "least_direct_gap_with_spin_orbit_eV": 1.97, "covalent_groups_of_non_metals_per_formula_unit": {"C4H6S2": 1, "CO": 4}, "dimensions_of_bonding": 0, "is_polar": false, "nearest_neighbours_Å": {"H–C": 1.09, "C–O": 1.14, "C–C": 1.36, "C–S": 1.73, "W–C": 2.02}, "neighbours": {"W": "4 C (2 at 2.02 and 2 at 2.03 Å) and 2 S at 2.37 and 2.38 Å [WC₄S₂ trigonal prism]", "H1, H2, H3, H4, H5 and H6": "1 C at 1.09 Å", "C1 and C3": "2 C at 1.36 to 1.50 Å (123 to 125° apart) and 1 S at 1.73 Å", "C2, C4, C6 and C8": "1 O at 1.14 to 1.15 Å and 1 W at 2.02 to 2.03 Å (O–C–W 177 to 178°)", "C5 and C7": "3 H at 1.09 Å and 1 C at 1.50 Å", "O1, O2, O3 and O4": "1 C at 1.14 to 1.15 Å", "S1 and S2": "1 C at 1.73 Å and 1 W at 2.37 to 2.38 Å (C–S–W 108 to 109°)"}, "lowest_mixture_of_other_formulas": [{"formula": "H2O", "space_group": "R-3", "share_of_atoms": 0.429, "formation_energy_eV_per_atom": -1.067, "structure_is_from": "the Materials Project"}, {"formula": "C", "share_of_atoms": 0.381}, {"formula": "WS2", "space_group": "P6_3/mmc", "share_of_atoms": 0.095, "formation_energy_eV_per_atom": -0.916, "structure_is_from": "the Materials Project"}, {"formula": "WO3", "space_group": "P-1", "share_of_atoms": 0.064, "formation_energy_eV_per_atom": -2.332, "structure_is_from": "the Materials Project"}, {"formula": "S", "share_of_atoms": 0.032}], "energy_above_that_mixture_meV_per_atom": 344}, "measured": ["Measured at 100 K: a = 6.878 Å, b = 7.600 Å, c = 12.318 Å, α = 94.92°, β = 97.98° and γ = 114.88° (Inorganic Chemistry, 2009; COD 4301582). The relaxed volume is 4.4% smaller. In the measured cell, the relaxed fractional coordinates put every atom but H within 0.13 Å of its measured place, and every H within 0.25 Å. A measured place of H is often rough, above all where it was found with X-rays, which hardly see H and put it too near the atom that it is bonded to.", "Measured: volume 13.60 Å³/atom (100 K, diffraction)."], "structure": {"cell": {"a": 6.827, "b": 7.483, "c": 12.104, "alpha": 95.04, "beta": 97.68, "gamma": 115.45}, "sites": [["W", "2i", -0.0014, 0.194, 0.2153], ["H", "2i", 0.1041, 0.3011, 0.6788], ["H", "2i", 0.1705, 0.6264, 0.3753], ["H", "2i", 0.2476, 0.171, 0.63], ["H", "2i", 0.3164, 0.8913, 0.4017], ["H", "2i", 0.3542, 0.4316, 0.6315], ["H", "2i", 0.414, 0.7467, 0.4793], ["C", "2i", 0.0782, 0.2559, 0.4983], ["C", "2i", 0.1066, 0.6377, 0.8756], ["C", "2i", 0.1311, 0.7638, 0.5286], ["C", "2i", 0.1247, 0.0049, 0.1684], ["C", "2i", 0.2017, 0.2916, 0.6164], ["C", "2i", 0.2566, 0.0163, 0.9001], ["C", "2i", 0.2658, 0.7565, 0.4415], ["C", "2i", 0.2775, 0.3803, 0.1668], ["O", "2i", 0.1587, 0.5362, 0.9245], ["O", "2i", 0.1918, 0.8937, 0.1433], ["O", "2i", 0.3984, 0.1399, 0.9653], ["O", "2i", 0.4366, 0.4936, 0.1434], ["S", "2i", 0.2226, 0.2438, 0.3936], ["S", "2i", 0.2558, 0.8022, 0.6688]], "relaxed_in": "r²SCAN+rVV10", "before_relaxation": {"source": "a measured one from the Crystallography Open Database", "space_group": "P-1", "cell": {"a": 6.878, "b": 7.6, "c": 12.318, "alpha": 94.92, "beta": 97.98, "gamma": 114.88}, "sites": [["W", "2i", 0.0042, 0.1941, 0.2171], ["H", "2i", 0.1102, 0.2815, 0.6639], ["H", "2i", 0.1729, 0.632, 0.3936], ["H", "2i", 0.2638, 0.1926, 0.6201], ["H", "2i", 0.2849, 0.8667, 0.4069], ["H", "2i", 0.3309, 0.4226, 0.6273], ["H", "2i", 0.3918, 0.7586, 0.4838], ["C", "2i", 0.085, 0.2551, 0.4947], ["C", "2i", 0.1051, 0.6441, 0.8753], ["C", "2i", 0.1208, 0.7632, 0.531], ["C", "2i", 0.1298, 0.0076, 0.1678], ["C", "2i", 0.2082, 0.2911, 0.6117], ["C", "2i", 0.2544, 0.0164, 0.8949], ["C", "2i", 0.2541, 0.7544, 0.4466], ["C", "2i", 0.2795, 0.3751, 0.1669], ["O", "2i", 0.1609, 0.5468, 0.924], ["O", "2i", 0.1928, 0.8972, 0.1418], ["O", "2i", 0.3965, 0.1371, 0.9546], ["O", "2i", 0.4347, 0.4829, 0.1428], ["S", "2i", 0.2284, 0.2429, 0.3908], ["S", "2i", 0.246, 0.8017, 0.6702]]}}, "notes_on_the_results": {"notes": ["The strongest bonds, judged by their lengths, form separate WH₆C₈O₄S₂ groups, and the shortest contact between those is H–H at 2.67 Å. Between atoms other than H it is O–O at 2.92 Å.", "Started from a learned potential's guess instead, DFT ends with 40 of the 42 atoms over 0.15 Å from the places that are given, by up to 2.65 Å for O, in a cell that is strained by up to 24%. That is 564 meV higher for all 42 atoms together, or 13 meV per atom.", "No moments survive from a start with parallel spins.", "The band gap is direct, at Γ.", "In our tests on crystals of molecules, so narrow a gap in r²SCAN+rVV10 was typically 25 to 40% narrower than HSE06's."]}, "run_times": {"relaxation_and_ground_state": ["The learned potential PET-MAD, first guess at the structure, which DFT may not use (42 atoms): 57 s on 4 vCPUs (AMD EPYC).", "r²SCAN+rVV10 single point, 3 runs (42 atoms, 18 k-points): from 8 s to 13 s (spin-polarised) on 16 vCPUs, summing to 33 s.", "r²SCAN+rVV10 relaxation, 7 runs (42 atoms): from 12 s (40 k-points, 2 steps) to 99 s (40 k-points, 24 steps) on 16 vCPUs (AMD EPYC), summing to 3.2 min.", "r²SCAN+rVV10 single point with band energies, 2 runs (42 atoms, 18 k-points): 5 s (bands at 7 k-points) and 26 s (bands at 88 k-points) on 16 vCPUs.", "r²SCAN+rVV10+SOC single point with band energies (42 atoms, 18 k-points, bands at 12 k-points): 26 s on 16 vCPUs (AMD EPYC).", "Together these used 80 vCPU-minutes."]}}